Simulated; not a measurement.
{"material": "PbSnO₃/Y₀.₅Bi₀.₅ScO₃ on NdScO₃(001)", "family": "junctions of perovskite oxides", "design": {"substrate": "NdScO3", "face": "001", "first": "PbSnO3", "second": "Y0.5Bi0.5ScO3"}, "junction": "PbSnO₃/Y₀.₅Bi₀.₅ScO₃ on NdScO₃(001)", "structure": "perovskite", "substrate": "NdScO₃", "face": "(001)", "method": {"program": "dft", "version": "0.2.0 for most permittivities and relaxations of superlattices", "settings": "PAW at 520 eV. Each layer is relaxed in r²SCAN as a strained bulk crystal. Its band edges are those of a dielectric-dependent hybrid, which is PBE0 with its share of exact exchange set once to the inverse of the layer's electronic permittivity in r²SCAN. r²SCAN adds the shifts from a finer k-mesh and from spin–orbit coupling. The potentials at the atoms of an r²SCAN superlattice line up the two layers, whose middles are held while the interfaces relax, and the barriers are the mean of its two interfaces'."}, "check_against_measurements": {"summary": "The barrier for holes was compared with five measured junctions (Schafranek et al., 2011; Treske et al., 2015; Baniecki et al., 2017; Kim et al., 2019; Hoffmann et al., 2026), which are too few for a verdict. Two of the five are photoemission values that their authors think 0.3 and 0.4 eV too small, and two more junctions were left out since laboratories disagree. Its mean error was 0.58 eV in a value, more than the measured values' mean size of 0.34 eV, and 0.43 eV in a change between two junctions, which beats predicting no change (0.73 eV) only through one of the five. Two barriers calculated as 1.1 eV were measured as 0.16 and 0.30 eV, and one calculated as −0.54 eV as 0.15 eV. HSE06, which hadn't been chosen beforehand, did better on the same five, with 0.37 eV in a value and 0.16 eV in a change. The barrier for electrons did worse than predicting no change, with a mean error of 1.2 eV on six junctions, whose values were derived from valence offsets and gaps, or from tunnelling fits that their authors call underestimates (Kim et al., 2017 and 2019; Cho et al., 2021). Alloys and the gaps are unchecked.", "properties": {"barrier for holes": {"bar": "missed, with too few cases, an error in a change of 0.43 eV, against a bar of 0.35 and 0.73 for predicting no change, and an error in a value of 0.58 eV, against a bar of 0.17", "least_change_taken_as_resolved": "0.75 eV"}}, "failed": {"barrier for electrons": "an error in a change of 0.83 eV, against a bar of 0.13 and 0.27 for predicting no change"}}, "warnings": "An alloy is one small ordered cell, the interfaces are undoped, and the atoms don't vibrate. Whether a layer could be grown, or would relax its strain, separate or take another structure, is untested. Each bulk layer keeps a centre of inversion, so a ferroelectric is calculated unpolarised. The superlattice's free planes can polarise. In five junctions with a titanate, barring their moves in the plane changed the r²SCAN line-up by up to 0.05 eV. Relaxed in the DFT code's r²SCAN, eleven alloys' lattice constants lay from 0.1% below to 0.8% above the interpolated ones, so an alloy's strains can be out by that much. Two B cations in equal amounts are in rock-salt order, whose gap may be far from a random alloy's. The layers share an AO plane at one interface and a BO₂ plane at the other, and the barriers are the mean of the two. Those planes leave no charge even where the cations' valences differ, so any electron gas is left out.", "definitions": "The barrier for electrons is the second layer's conduction edge less the first's, and that for holes is the first's valence edge less the second's. Of the four methods, the last is the result, and the only one that the check against measurements speaks of. The substrate only sets the lattice in the plane. Strain is positive under tension, against a lattice that in an alloy is interpolated linearly between calculated ones.", "barriers_from_the_first_layer_into_the_second_eV": {"r²SCAN": {"electrons": 1.786, "holes": -0.266}, "HSE06": {"electrons": 1.937, "holes": -0.334}, "dielectric-dependent hybrid": {"electrons": 1.985, "holes": -0.235}, "that hybrid with spin–orbit coupling": {"electrons": 1.383, "holes": -0.245}}, "calculated_alignment": "staggered (type II)", "layers": [{"material": "PbSnO₃", "is_an_ordered_model_of_an_alloy": false, "strains_along_the_cell_vectors_in_the_plane_percent": [-1.32, -1.32], "principal_strains_in_the_plane_percent": [-1.32, -1.32], "strain_along_the_growth_percent": 1.44, "mean_bonds_A": {"Sn–O": 2.061}, "mean_B_O_B_angles_degrees": {"in the plane": 158.2, "across the plane": 162.3}, "electronic_permittivity_r2scan": 5.58, "share_of_exact_exchange": 0.179, "orbitals_of_the_edges_r2scan": {"valence": {"O 2p": 0.748, "Pb 6s": 0.24}, "conduction": {"O 2s": 0.127, "O 2p": 0.255, "Sn 5s": 0.565, "Pb 6s": 0.045, "Pb 6p": 0.008}}, "gap_eV": {"r²SCAN": 2.251, "HSE06": 2.937, "dielectric-dependent hybrid": 3.081, "that hybrid with spin–orbit coupling": 3.064}, "structure_before_relaxing_A": {"symbols": ["O", "O", "O", "O", "O", "O", "O", "O", "O", "O", "O", "O", "Sn", "Sn", "Sn", "Sn", "Pb", "Pb", "Pb", "Pb"], "cell": [[5.683, 0.0, 0.0], [0.0, 5.683, 0.0], [0.0, 0.0, 8.209173]], "positions": [[1.278675, 1.562825, -0.205241], [4.120175, 1.278675, 0.205241], [1.562825, 4.404325, -0.205241], [4.404325, 4.120175, 0.205241], [0.284134, 0.0, 2.052293], [2.557366, 2.8415, 2.052293], [1.278675, 1.562825, 4.309827], [4.120175, 1.278675, 3.899346], [1.562825, 4.404325, 4.309827], [4.404325, 4.120175, 3.899346], [-0.284134, 0.0, 6.15688], [3.125634, 2.8415, 6.15688], [0.0, 0.0, 0.0], [2.8415, 2.8415, 0.0], [0.0, 0.0, 4.104587], [2.8415, 2.8415, 4.104587], [2.8415, 0.0, 2.052293], [0.0, 2.8415, 2.052293], [2.8415, 0.0, 6.15688], [0.0, 2.8415, 6.15688]]}, "structure_after_relaxing_A": {"symbols": ["O", "O", "O", "O", "O", "O", "O", "O", "O", "O", "O", "O", "Sn", "Sn", "Sn", "Sn", "Pb", "Pb", "Pb", "Pb"], "cell": [[5.683, 0.0, 0.0], [0.0, 5.683, 0.0], [0.0, 0.0, 8.261364]], "positions": [[1.190998, 1.647123, 8.047101], [4.032498, 1.194377, 0.214262], [1.650502, 4.488623, 8.047101], [4.492002, 4.035877, 0.214262], [0.318459, 0.04026, 2.065341], [2.523041, 2.88176, 2.065341], [1.190998, 1.647123, 4.344944], [4.032498, 1.194377, 3.916419], [1.650502, 4.488623, 4.344944], [4.492002, 4.035877, 3.916419], [5.364541, -0.04026, 6.196023], [3.159959, 2.80124, 6.196023], [-0.0, -0.0, -0.0], [2.8415, 2.8415, -0.0], [-0.0, -0.0, 4.130682], [2.8415, 2.8415, 4.130682], [2.832692, -0.100907, 2.065341], [0.008808, 2.740593, 2.065341], [2.850308, 0.100907, 6.196023], [-0.008808, 2.942407, 6.196023]]}}, {"material": "Y₀.₅Bi₀.₅ScO₃", "is_an_ordered_model_of_an_alloy": true, "strains_along_the_cell_vectors_in_the_plane_percent": [0.83, 0.83], "principal_strains_in_the_plane_percent": [0.83, 0.83], "strain_along_the_growth_percent": -0.79, "mean_bonds_A": {"Sc–O": 2.117}, "mean_B_O_B_angles_degrees": {"in the plane": 142.7, "across the plane": 139.1}, "electronic_permittivity_r2scan": 5.17, "share_of_exact_exchange": 0.194, "orbitals_of_the_edges_r2scan": {"valence": {"O 2p": 0.827, "Bi 6s": 0.167}, "conduction": {"O 2s": 0.057, "O 2p": 0.096, "Sc 4s": 0.007, "Sc 3d": 0.35, "Y 4d": 0.127, "Bi 6p": 0.358}}, "gap_eV": {"r²SCAN": 3.772, "HSE06": 4.54, "dielectric-dependent hybrid": 4.832, "that hybrid with spin–orbit coupling": 4.202}, "structure_before_relaxing_A": {"symbols": ["O", "O", "O", "O", "O", "O", "O", "O", "O", "O", "O", "O", "Sc", "Sc", "Sc", "Sc", "Y", "Bi", "Y", "Bi"], "cell": [[5.683, 0.0, 0.0], [0.0, 5.683, 0.0], [0.0, 0.0, 7.930386]], "positions": [[1.278675, 1.562825, -0.198272], [4.120175, 1.278675, 0.198272], [1.562825, 4.404325, -0.198272], [4.404325, 4.120175, 0.198272], [0.284132, 0.0, 1.982596], [2.557368, 2.8415, 1.982596], [1.278675, 1.562825, 4.163465], [4.120175, 1.278675, 3.766921], [1.562825, 4.404325, 4.163465], [4.404325, 4.120175, 3.766921], [-0.284132, 0.0, 5.947789], [3.125632, 2.8415, 5.947789], [0.0, 0.0, 0.0], [2.8415, 2.8415, 0.0], [0.0, 0.0, 3.965193], [2.8415, 2.8415, 3.965193], [2.8415, 0.0, 1.982596], [0.0, 2.8415, 1.982596], [2.8415, 0.0, 5.947789], [0.0, 2.8415, 5.947789]]}, "structure_after_relaxing_A": {"symbols": ["O", "O", "O", "O", "O", "O", "O", "O", "O", "O", "O", "O", "Sc", "Sc", "Sc", "Sc", "Y", "Bi", "Y", "Bi"], "cell": [[5.683, 0.0, 0.0], [0.0, 5.683, 0.0], [0.0, 0.0, 7.906673]], "positions": [[1.128971, 1.714012, 7.38918], [3.887028, 1.063374, 0.461689], [1.795972, 4.619626, 7.444984], [4.554029, 3.968988, 0.517493], [0.716259, 0.176296, 1.976668], [2.176695, 3.155971, 1.976668], [1.128971, 1.714012, 4.47083], [3.887028, 1.063374, 3.491647], [1.795972, 4.619626, 4.415026], [4.554029, 3.968988, 3.435843], [4.966741, -0.176296, 5.930005], [3.506305, 2.527029, 5.930005], [0.0, 0.0, -0.0], [2.8415, 2.8415, -0.0], [0.0, 0.0, 3.953337], [2.8415, 2.8415, 3.953337], [2.889343, -0.293588, 1.976668], [-0.07767, 2.627603, 1.976668], [2.793657, 0.293588, 5.930005], [0.07767, 3.055397, 5.930005]]}}], "superlattice": {"thicknesses_A": {"PbSnO₃": 22.7, "Y₀.₅Bi₀.₅ScO₃": 25.7}, "atoms_held": [1, 3, 6, 8, 11, 14, 17, 20, 23, 26, 29, 31, 34, 36, 39, 42, 45, 48, 51, 53, 56, 59, 63, 66, 70, 73, 76, 79, 82, 85, 89, 92, 95, 98, 102, 105, 108, 111, 115, 118], "structure_before_relaxing_A": {"symbols": ["O", "O", "O", "O", "O", "O", "O", "O", "O", "O", "O", "O", "O", "O", "O", "O", "O", "O", "O", "O", "O", "O", "O", "O", "O", "O", "O", "O", "O", "O", "O", "O", "O", "Sn", "Sn", "Sn", "Sn", "Sn", "Sn", "Sn", "Sn", "Sn", "Sn", "Sn", "Pb", "Pb", "Pb", "Pb", "Pb", "Pb", "Pb", "Pb", "Pb", "Pb", "Pb", "O", "O", "O", "O", "O", "O", "O", "O", "O", "O", "O", "O", "O", "O", "O", "O", "O", "O", "O", "O", "O", "O", "O", "O", "O", "O", "O", "O", "O", "O", "O", "O", "O", "O", "O", "O", "O", "O", "O", "Sc", "Sc", "Sc", "Sc", "Sc", "Sc", "Sc", "Sc", "Sc", "Sc", "Sc", "Sc", "Sc", "Y", "Y", "Y", "Bi", "Bi", "Bi", "Y", "Y", "Y", "Y", "Bi", "Bi", "Bi"], "cell": [[5.683, 0.0, 0.0], [0.0, 5.683, 0.0], [0.0, 0.0, 48.415438]], "positions": [[1.190998, 1.647123, 48.201175], [1.190998, 1.647123, 8.047101], [1.190998, 1.647123, 16.308465], [4.032498, 1.194377, 8.475626], [4.032498, 1.194377, 16.73699], [1.650502, 4.488623, 48.201175], [1.650502, 4.488623, 8.047101], [1.650502, 4.488623, 16.308465], [4.492002, 4.035877, 8.475626], [4.492002, 4.035877, 16.73699], [0.318459, 0.04026, 2.065341], [0.318459, 0.04026, 10.326705], [0.318459, 0.04026, 18.588069], [2.523041, 2.88176, 2.065341], [2.523041, 2.88176, 10.326705], [2.523041, 2.88176, 18.588069], [1.190998, 1.647123, 4.344944], [1.190998, 1.647123, 12.606308], [1.190998, 1.647123, 20.867672], [4.032498, 1.194377, 3.916419], [4.032498, 1.194377, 12.177783], [4.032498, 1.194377, 20.439147], [1.650502, 4.488623, 4.344944], [1.650502, 4.488623, 12.606308], [1.650502, 4.488623, 20.867672], [4.492002, 4.035877, 3.916419], [4.492002, 4.035877, 12.177783], [4.492002, 4.035877, 20.439147], [5.364541, 5.64274, 6.196023], [5.364541, 5.64274, 14.457387], [3.159959, 2.80124, 6.196023], [3.159959, 2.80124, 14.457387], [3.159959, 2.80124, 22.718751], [-0.0, 0.0, 0.0], [-0.0, 0.0, 8.261364], [-0.0, 0.0, 16.522728], [2.8415, 2.8415, 8.261364], [2.8415, 2.8415, 16.522728], [-0.0, 0.0, 4.130682], [-0.0, 0.0, 12.392046], [-0.0, 0.0, 20.65341], [2.8415, 2.8415, 4.130682], [2.8415, 2.8415, 12.392046], [2.8415, 2.8415, 20.65341], [2.832692, 5.582093, 2.065341], [2.832692, 5.582093, 10.326705], [2.832692, 5.582093, 18.588069], [0.008808, 2.740593, 2.065341], [0.008808, 2.740593, 10.326705], [0.008808, 2.740593, 18.588069], [2.850308, 0.100907, 6.196023], [2.850308, 0.100907, 14.457387], [5.674192, 2.942407, 6.196023], [5.674192, 2.942407, 14.457387], [5.674192, 2.942407, 22.718751], [1.128971, 1.714012, 24.177926], [1.128971, 1.714012, 32.084599], [1.128971, 1.714012, 39.991272], [3.887028, 1.063374, 25.157108], [3.887028, 1.063374, 33.063781], [3.887028, 1.063374, 40.970454], [3.887028, 1.063374, 0.461689], [1.795972, 4.619626, 24.23373], [1.795972, 4.619626, 32.140403], [1.795972, 4.619626, 40.047076], [4.554029, 3.968988, 25.212912], [4.554029, 3.968988, 33.119585], [4.554029, 3.968988, 41.026258], [4.554029, 3.968988, 0.517493], [0.716259, 0.176296, 26.672087], [0.716259, 0.176296, 34.57876], [0.716259, 0.176296, 42.485433], [2.176695, 3.155971, 26.672087], [2.176695, 3.155971, 34.57876], [2.176695, 3.155971, 42.485433], [1.128971, 1.714012, 29.166249], [1.128971, 1.714012, 37.072922], [1.128971, 1.714012, 44.979595], [3.887028, 1.063374, 28.187066], [3.887028, 1.063374, 36.093739], [3.887028, 1.063374, 44.000412], [1.795972, 4.619626, 29.110445], [1.795972, 4.619626, 37.017118], [1.795972, 4.619626, 44.923791], [4.554029, 3.968988, 28.131262], [4.554029, 3.968988, 36.037935], [4.554029, 3.968988, 43.944608], [4.966741, 5.506704, 22.718751], [4.966741, 5.506704, 30.625424], [4.966741, 5.506704, 38.532097], [4.966741, 5.506704, 46.43877], [3.506305, 2.527029, 30.625424], [3.506305, 2.527029, 38.532097], [3.506305, 2.527029, 46.43877], [0.0, 0.0, 24.695419], [0.0, 0.0, 32.602092], [0.0, 0.0, 40.508765], [2.8415, 2.8415, 24.695419], [2.8415, 2.8415, 32.602092], [2.8415, 2.8415, 40.508765], [2.8415, 2.8415, -0.0], [0.0, 0.0, 28.648756], [0.0, 0.0, 36.555429], [0.0, 0.0, 44.462102], [2.8415, 2.8415, 28.648756], [2.8415, 2.8415, 36.555429], [2.8415, 2.8415, 44.462102], [2.889343, 5.389412, 26.672087], [2.889343, 5.389412, 34.57876], [2.889343, 5.389412, 42.485433], [5.60533, 2.627603, 26.672087], [5.60533, 2.627603, 34.57876], [5.60533, 2.627603, 42.485433], [2.793657, 0.293588, 22.718751], [2.793657, 0.293588, 30.625424], [2.793657, 0.293588, 38.532097], [2.793657, 0.293588, 46.43877], [0.07767, 3.055397, 30.625424], [0.07767, 3.055397, 38.532097], [0.07767, 3.055397, 46.43877]]}, "structure_after_relaxing_A": {"symbols": ["O", "O", "O", "O", "O", "O", "O", "O", "O", "O", "O", "O", "O", "O", "O", "O", "O", "O", "O", "O", "O", "O", "O", "O", "O", "O", "O", "O", "O", "O", "O", "O", "O", "Sn", "Sn", "Sn", "Sn", "Sn", "Sn", "Sn", "Sn", "Sn", "Sn", "Sn", "Pb", "Pb", "Pb", "Pb", "Pb", "Pb", "Pb", "Pb", "Pb", "Pb", "Pb", "O", "O", "O", "O", "O", "O", "O", "O", "O", "O", "O", "O", "O", "O", "O", "O", "O", "O", "O", "O", "O", "O", "O", "O", "O", "O", "O", "O", "O", "O", "O", "O", "O", "O", "O", "O", "O", "O", "O", "Sc", "Sc", "Sc", "Sc", "Sc", "Sc", "Sc", "Sc", "Sc", "Sc", "Sc", "Sc", "Sc", "Y", "Y", "Y", "Bi", "Bi", "Bi", "Y", "Y", "Y", "Y", "Bi", "Bi", "Bi"], "cell": [[5.683, 0.0, 0.0], [0.0, 5.683, 0.0], [0.0, 0.0, 48.415438]], "positions": [[1.160872, 1.619511, 47.949289], [1.190998, 1.647123, 8.047101], [1.222698, 1.616597, 16.27876], [4.032498, 1.194377, 8.475626], [4.068679, 1.228634, 16.772386], [1.681142, 4.560059, 47.939222], [1.650502, 4.488623, 8.047101], [1.619191, 4.453837, 16.264097], [4.492002, 4.035877, 8.475626], [4.475723, 4.052094, 16.761102], [0.325268, -0.006465, 2.049328], [0.318459, 0.04026, 10.326705], [0.366377, 0.015401, 18.607933], [2.53855, 2.741799, 2.092951], [2.523041, 2.88176, 10.326705], [2.476383, 2.859784, 18.606966], [1.235845, 1.590394, 4.406798], [1.190998, 1.647123, 12.606308], [1.3013, 1.550989, 21.066092], [4.065669, 1.209029, 3.908547], [4.032498, 1.194377, 12.177783], [4.037598, 1.202189, 20.341841], [1.602118, 4.437985, 4.395169], [1.650502, 4.488623, 12.606308], [1.741969, 4.569227, 21.07672], [4.488387, 4.041272, 3.90648], [4.492002, 4.035877, 12.177783], [4.512099, 4.042059, 20.284592], [5.353361, 5.627068, 6.203169], [5.364541, 5.64274, 14.457387], [3.166996, 2.792441, 6.19713], [3.159959, 2.80124, 14.457387], [3.28348, 2.604441, 22.635782], [-0.036142, -0.003428, -0.010176], [0.0, 0.0, 8.261364], [0.015355, -0.000537, 16.533307], [2.8415, 2.8415, 8.261364], [2.829451, 2.847108, 16.528358], [0.010618, -0.000677, 4.140488], [0.0, 0.0, 12.392046], [-0.010758, -0.002351, 20.674921], [2.833024, 2.849625, 4.13468], [2.8415, 2.8415, 12.392046], [2.869665, 2.880423, 20.651206], [2.859625, 5.75225, 2.086432], [2.832692, 5.582093, 10.326705], [2.875027, 5.635397, 18.605683], [-0.010768, 2.816817, 2.133583], [0.008808, 2.740593, 10.326705], [-0.044728, 2.756734, 18.535529], [2.839443, 0.11107, 6.205591], [2.850308, 0.100907, 14.457387], [5.681606, 2.950928, 6.205357], [5.674192, 2.942407, 14.457387], [5.736402, 2.971368, 22.720017], [1.229572, 1.630943, 24.234863], [1.128971, 1.714012, 32.084599], [1.13597, 1.71089, 39.984183], [3.923765, 1.0688, 25.037346], [3.887028, 1.063374, 33.063781], [3.898338, 1.074814, 40.983726], [3.914429, 1.045206, 0.206228], [1.853201, 4.653297, 24.253676], [1.795972, 4.619626, 32.140403], [1.792701, 4.615849, 40.036258], [4.559177, 3.982378, 25.194828], [4.554029, 3.968988, 33.119585], [4.549247, 3.980232, 41.035618], [4.659923, 3.890399, 0.219582], [0.719095, 0.153717, 26.665871], [0.716259, 0.176296, 34.57876], [0.733008, 0.175383, 42.472996], [2.18172, 3.171223, 26.657183], [2.176695, 3.155971, 34.57876], [2.17411, 3.162146, 42.480462], [1.135689, 1.709761, 29.15624], [1.128971, 1.714012, 37.072922], [1.171917, 1.682764, 44.999741], [3.897428, 1.075185, 28.126685], [3.887028, 1.063374, 36.093739], [3.909954, 1.070403, 44.02223], [1.782112, 4.605678, 29.127368], [1.795972, 4.619626, 37.017118], [1.825358, 4.640481, 44.897904], [4.560776, 3.967971, 28.115994], [4.554029, 3.968988, 36.037935], [4.565319, 3.97491, 43.951014], [5.046901, 5.638221, 22.636746], [4.960218, 5.50833, 30.616512], [4.966741, 5.506704, 38.532097], [5.011365, 5.492642, 46.42011], [3.505511, 2.522672, 30.614777], [3.506305, 2.527029, 38.532097], [3.45257, 2.567136, 46.432205], [0.055875, -0.008997, 24.688515], [0.0, 0.0, 32.602092], [0.006847, 0.005031, 40.503614], [2.822384, 2.858487, 24.676438], [2.8415, 2.8415, 32.602092], [2.837126, 2.845666, 40.507942], [2.881402, 2.883509, 0.036275], [0.002089, 0.000825, 28.635809], [0.0, 0.0, 36.555429], [0.044893, 0.007499, 44.428225], [2.844685, 2.849051, 28.635375], [2.8415, 2.8415, 36.555429], [2.817776, 2.85093, 44.456259], [2.906177, 5.406384, 26.598225], [2.889343, 5.389412, 34.57876], [2.908905, 5.393641, 42.50152], [5.607468, 2.638736, 26.653931], [5.60533, 2.627603, 34.57876], [5.590056, 2.639169, 42.486583], [2.798239, 0.340129, 22.765141], [2.785431, 0.292636, 30.625452], [2.793657, 0.293588, 38.532097], [2.780946, 0.338446, 46.41237], [0.084734, 3.057555, 30.61252], [0.07767, 3.055397, 38.532097], [0.008949, 3.06371, 46.493342]]}}, "run_times": ["r²SCAN relaxation of a strained layer in the DFT code, 4 runs (20 atoms): 26 to 80 s each on 16 vCPUs (AMD EPYC, Intel Xeon).", "r²SCAN bands and permittivity of a strained layer in the DFT code, 2 runs (20 atoms): 85 to 117 s each on 16 vCPUs (AMD EPYC).", "r²SCAN, HSE06, dielectric-dependent hybrid and spin–orbit levels of a strained layer in the DFT code, 2 runs (20 atoms): 102 to 133 s each on 16 vCPUs (AMD EPYC).", "r²SCAN relaxation of the superlattice (120 atoms): 230 s on 16 vCPUs (AMD EPYC)."]}